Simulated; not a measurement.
{"formula": "La2Co2Sn2C", "space_group": "C2/m", "property": "plasma frequency and Fermi velocity", "method": {"name": "r²SCAN", "program": "The DFT code and BoltzTraP2 26.3.1", "known_error": "In our tests on 28 metals, its plasma frequencies missed the measured ones by 13% in the median and were mostly too high, most of all in the magnets Fe and FeSn, at 1.7 and 2.6 times the measured."}, "notes": ["BoltzTraP2 interpolated the bands from 418 irreducible k-points. The sums over the Fermi surface are at 300 K, without spin–orbit coupling. The plasma frequency is Drude's, unscreened. All electrons are taken to have one mean free path λ, which isn't calculated. Correlations that make electrons heavier are left out.", "The remaining notes are on the crystal's structure and ground state.", "r²SCAN puts the magnetic metals Cr, Fe and Co too low in energy beside many of their compounds, so one that has been made can seem unstable, most of all where that element is among its competing phases."], "structure": {"cell": {"a": 11.199, "b": 4.351, "c": 7.44, "beta": 126.91}, "sites": [["La", "4i", 0.4426, 0, 0.1744], ["Co", "4i", 0.1782, 0, 0.2442], ["Sn", "4i", 0.1761, 0, 0.5978], ["C", "2a", 0, 0, 0]], "relaxed_in": "r²SCAN", "starting_structure": "a calculated one from the Open Quantum Materials Database"}, "values": {"plasma_frequency_eV": 3.2, "rms_fermi_velocity_1e5_m_per_s": 3.77, "resistivity_times_mean_free_path_1e-16_ohm_m2": 19.2, "lowest_plasma_frequency_eV": 2.57, "highest_plasma_frequency_eV": 3.51, "resistivity_times_mean_free_path_along_best_axis_1e-16_ohm_m2": 16.5, "resistivity_times_mean_free_path_along_worst_axis_1e-16_ohm_m2": 24.8}, "ground_state": {"method": "r²SCAN", "program": "dft", "energy_above_hull_meV_per_atom": 49, "magnetic_order": "none"}, "notes_on_the_results": {"notes": ["The plasma frequency is 3.51 eV along b, 3.45 at 2° from the normal to the bc plane and 2.57 at 2° from c, with a root mean square of 3.20. On their own k-mesh, these sums have 0.57 states per eV and atom at the Fermi level.", "The resistivity times λ is 16.5 × 10⁻¹⁶ Ω m² along b, 17.9 normal to the bc plane and 24.8 along c, with a harmonic mean of 19.2."]}, "run_times": {"this_property": ["r²SCAN single point with band energies, 3 runs (7 atoms, 360 k-points): from 14 s (bands at 164 k-points) to 16 s (bands at 320 k-points) on 16 vCPUs (AMD EPYC), summing to 45 s.", "BoltzTraP2, band interpolation and Boltzmann transport, 2 runs (7 atoms, 4 bands): 3 s (164 irreducible k-points) and 3 s (418 irreducible k-points) on 4 vCPUs (Intel Xeon).", "Together these used 12 vCPU-minutes."]}}